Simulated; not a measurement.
{"material": "amorphous Sn₄₈Zn₃₄In₁₈ oxide", "family": "amorphous oxide semiconductors", "design": {"base": "Sn", "second": "Zn", "second_percent": 34, "third": "In", "third_percent": 18, "fourth": null, "fourth_percent": 0}, "nominal_atomic_percent": {"In": 7.0, "O": 61.09, "Sn": 18.68, "Zn": 13.23}, "method": "One cell of this glass, which learned potentials quenched from the melt and DFT then relaxed. One cell's values scatter about the glass's. Springs kept the hot anions from pairing. So fast a quench leaves more disorder than a real glass has, and the composition may really crystallise or unmix. VASP then calculated the cells in r²SCAN+rVV10 at one k-point, without spin. A cell counts as relaxed if no force is over 0.15 eV/Å. A learned potential proposes how the ions follow a strain or a field, and directions in which it slides are pinned. That can leave one cell's modulus a fifth too high. The moduli are Voigt's averages, an upper bound. Neighbours are counted within 1.32 times the cation's usual distance to its three nearest anions, and their means are over the cations. The mean bond length averages each kind of bond's median. The formation energy is from the elements' crystals and molecules, whose runs had their own cutoff and k-meshes, with no correction. The electrons' responses are plain r²SCAN's. The spectrum is of independent electrons on a finer mesh, with the empty bands raised by HSE06's shift. Tauc's line is fitted where α is 30,000 to 200,000 per cm, and no gap is given where it ends well below the cells' lowest transitions. The index is at 633 nm, from ε∞ in a finite field, with that spectrum's dispersion.", "check_against_measurements": {"summary": "Against measurements on dense films and bulk glasses of oxides and oxynitrides, this method's mean error, and its root-mean-square error in a change, were: density 1% low and 5% (45 cases); Young's modulus 18% low and 21% (29 cases); index 1% high and 3% (34 cases); dielectric constant κ 3% low and 37% (76 cases); Tauc gap 13% low and 23% (31 cases, and 1 with no value). Over amorphous materials of all sorts, they were 1% high and 2% for 50 bond lengths, and 1% high and 13% for 53 coordination numbers. No formation energy or thermal conductivity was compared.", "properties": {"density": {"bar": "met", "least_change_taken_as_resolved": "12%"}, "Young's modulus": {"bar": "missed, with an error in a change of 21% (23% among films), against a bar of 11% and 64% for predicting no change", "least_change_taken_as_resolved": "26%"}, "refractive index": {"bar": "missed, with an error in a change of 4.1% among films, against a bar of 3.5% and 19% for predicting no change", "least_change_taken_as_resolved": "7%"}, "dielectric constant κ": {"bar": "missed, with an error in a change of 37% (45% among films), against a bar of 15% and 90% for predicting no change", "least_change_taken_as_resolved": "57%"}, "mean bond length": {"bar": "missed, with an error in a change of 2.7% among films, against a bar of 2% and 22% for predicting no change", "least_change_taken_as_resolved": "4%"}, "mean coordination number": {"bar": "missed, with an error in a change of 13% (15% among films), against a bar of 10% and 69% for predicting no change", "least_change_taken_as_resolved": "17%"}}}, "atoms_in_the_cell": {"In": 6, "O": 61, "Sn": 19, "Zn": 14}, "density_g_per_cm3": 6.426, "youngs_modulus_gpa": 127.909, "mean_coordination": 5.333, "mean_bond_length_angstrom": 2.069, "formation_energy_ev_per_atom": -1.72, "bulk_modulus_gpa": 123.84, "shear_modulus_gpa": 48.164, "failures": [], "structure_from_the_learned_potential": {"cubic_cell_side_angstrom": 10.784, "positions_angstrom": {"In": [[7.67, 6.627, 7.79], [0.9, 9.269, 0.746], [2.562, 9.769, 5.799], [10.58, 8.805, 7.558], [7.25, 9.33, 10.046], [1.746, 6.377, 5.686]], "O": [[0.463, 2.083, 5.094], [8.614, 5.583, 1.182], [10.476, 7.566, 1.218], [1.155, 4.836, 2.16], [5.422, 7.509, 3.15], [9.848, 2.549, 10.09], [5.939, 5.83, 0.499], [4.574, 1.564, 1.204], [0.873, 6.928, 7.406], [1.205, 2.675, 8.204], [8.523, 10.06, 4.922], [2.905, 6.362, 0.068], [1.931, 4.476, 4.927], [6.16, 0.608, 5.947], [4.07, 4.487, 2.321], [1.659, 0.347, 1.621], [1.981, 2.759, 0.246], [5.625, 10.569, 10.44], [8.819, 5.159, 9.085], [3.489, 10.226, 3.9], [7.119, 2.656, 2.439], [7.747, 10.382, 8.195], [4.022, 4.19, 10.118], [5.511, 2.245, 8.183], [0.054, 8.095, 9.581], [10.285, 0.342, 7.484], [2.363, 2.592, 3.268], [9.595, 4.411, 4.072], [7.904, 5.7, 5.858], [3.478, 6.576, 8.157], [0.323, 0.197, 10.11], [4.696, 5.348, 5.288], [1.738, 9.534, 7.828], [8.629, 1.882, 4.992], [6.803, 0.133, 2.85], [7.478, 8.61, 1.289], [2.469, 0.942, 6.515], [10.111, 9.982, 2.523], [3.808, 3.075, 6.231], [4.738, 2.004, 3.903], [6.255, 7.74, 6.306], [5.365, 8.068, 9.373], [0.502, 9.746, 5.342], [3.333, 0.831, 9.137], [4.408, 9.857, 7.372], [7.999, 7.583, 3.7], [2.579, 8.812, 10.238], [6.438, 2.904, 10.697], [8.225, 0.299, 0.175], [0.55, 5.371, 9.83], [10.174, 2.527, 2.21], [3.216, 7.837, 5.376], [0.273, 7.052, 4.352], [8.164, 7.573, 9.579], [1.971, 8.268, 2.469], [10.406, 4.366, 6.723], [8.917, 8.016, 6.727], [6.672, 3.371, 5.506], [6.818, 5.2, 3.132], [8.382, 2.893, 7.777], [6.092, 5.245, 8.33]], "Sn": [[4.125, 9.725, 9.427], [8.253, 9.498, 2.954], [3.329, 0.964, 2.634], [6.273, 6.442, 4.672], [8.672, 3.779, 5.841], [4.425, 1.18, 6.907], [9.655, 6.528, 10.492], [0.542, 3.466, 3.589], [10.39, 3.879, 8.665], [6.611, 1.178, 0.998], [0.383, 1.739, 0.704], [1.425, 0.676, 8.39], [2.652, 4.498, 0.831], [6.7, 1.709, 4.267], [7.038, 6.764, 1.864], [1.792, 7.056, 9.23], [4.746, 6.076, 9.719], [3.825, 3.808, 4.229], [10.044, 0.539, 5.428]], "Zn": [[0.792, 6.639, 2.46], [7.326, 3.84, 9.31], [8.583, 4.008, 2.4], [9.195, 0.786, 9.292], [7.194, 1.367, 7.593], [3.715, 8.307, 3.282], [5.807, 4.05, 1.515], [9.307, 6.925, 5.061], [7.392, 9.449, 6.434], [5.386, 4.105, 6.88], [4.42, 2.31, 10.0], [4.466, 7.807, 6.985], [1.725, 2.966, 6.359], [0.539, 8.944, 3.613]]}}, "structure_relaxed_by_dft": {"cubic_cell_side_angstrom": 10.771, "positions_angstrom": {"In": [[7.656, 6.63, 7.781], [0.909, 9.256, 0.749], [2.561, 9.751, 5.801], [10.555, 8.803, 7.554], [7.251, 9.326, 10.035], [1.743, 6.362, 5.688]], "O": [[0.457, 2.083, 5.091], [8.603, 5.574, 1.174], [10.45, 7.567, 1.234], [1.134, 4.818, 2.144], [5.421, 7.503, 3.141], [9.841, 2.547, 10.077], [5.933, 5.821, 0.49], [4.566, 1.553, 1.206], [0.865, 6.924, 7.403], [1.208, 2.678, 8.203], [8.499, 10.058, 4.916], [2.904, 6.361, 0.065], [1.929, 4.478, 4.905], [6.16, 0.6, 5.938], [4.046, 4.481, 2.31], [1.66, 0.339, 1.627], [1.966, 2.746, 0.243], [5.615, 10.546, 10.441], [8.817, 5.164, 9.069], [3.482, 10.21, 3.904], [7.116, 2.647, 2.437], [7.742, 10.372, 8.189], [4.01, 4.18, 10.094], [5.513, 2.228, 8.174], [0.053, 8.091, 9.58], [10.274, 0.356, 7.474], [2.356, 2.58, 3.268], [9.584, 4.417, 4.067], [7.889, 5.688, 5.857], [3.464, 6.548, 8.137], [0.322, 0.184, 10.097], [4.686, 5.355, 5.272], [1.738, 9.516, 7.823], [8.622, 1.886, 4.983], [6.787, 0.12, 2.845], [7.476, 8.6, 1.282], [2.462, 0.942, 6.506], [10.099, 9.997, 2.533], [3.8, 3.081, 6.226], [4.731, 1.999, 3.911], [6.246, 7.731, 6.291], [5.358, 8.049, 9.344], [0.501, 9.732, 5.345], [3.327, 0.827, 9.134], [4.409, 9.851, 7.356], [7.999, 7.568, 3.694], [2.587, 8.807, 10.228], [6.432, 2.894, 10.682], [8.221, 0.308, 0.184], [0.565, 5.363, 9.831], [10.151, 2.517, 2.214], [3.207, 7.821, 5.363], [0.28, 7.044, 4.353], [8.158, 7.572, 9.57], [1.972, 8.246, 2.459], [10.415, 4.368, 6.709], [8.902, 8.007, 6.72], [6.66, 3.371, 5.491], [6.804, 5.185, 3.123], [8.384, 2.899, 7.759], [6.089, 5.239, 8.319]], "Sn": [[4.127, 9.713, 9.406], [8.246, 9.482, 2.952], [3.324, 0.96, 2.638], [6.272, 6.431, 4.663], [8.669, 3.779, 5.83], [4.421, 1.188, 6.884], [9.646, 6.527, 10.485], [0.538, 3.462, 3.587], [10.385, 3.882, 8.657], [6.6, 1.175, 1.001], [0.373, 1.724, 0.71], [1.426, 0.679, 8.385], [2.632, 4.492, 0.813], [6.698, 1.701, 4.259], [7.026, 6.755, 1.857], [1.791, 7.055, 9.22], [4.737, 6.062, 9.701], [3.819, 3.805, 4.222], [10.03, 0.535, 5.418]], "Zn": [[0.784, 6.621, 2.471], [7.32, 3.837, 9.304], [8.579, 4.006, 2.387], [9.183, 0.79, 9.276], [7.201, 1.369, 7.578], [3.71, 8.289, 3.286], [5.794, 4.041, 1.515], [9.304, 6.906, 5.06], [7.357, 9.445, 6.42], [5.382, 4.107, 6.873], [4.417, 2.303, 9.981], [4.46, 7.783, 6.973], [1.717, 2.983, 6.358], [0.549, 8.939, 3.608]]}}, "run_times": ["melt and quench on the learned potential PET-MAD-S 1.6 (with VASP's single points, to correct its pressure), 6 runs (100 to 103 atoms): 2,831 to 6,596 s each on 16 vCPUs (AMD EPYC, Intel Xeon).", "r²SCAN+rVV10 relaxation in VASP, 6 runs (100 to 103 atoms): 710 to 1,512 s each on 16 vCPUs (AMD EPYC, Intel Xeon).", "r²SCAN response to a field in VASP, 4 runs (100 to 103 atoms): 1,610 to 5,339 s each on 16 vCPUs (AMD EPYC).", "r²SCAN+rVV10 force constants in VASP, 4 runs (100 to 103 atoms): 1,339 to 2,122 s each on 16 vCPUs (AMD EPYC).", "r²SCAN+rVV10 elastic constants in VASP, 6 runs (100 to 103 atoms): 1,697 to 6,324 s each on 16 vCPUs (AMD EPYC, Intel Xeon).", "HSE06 levels in VASP, 4 runs (100 to 103 atoms): 237 to 634 s each on 16 vCPUs (AMD EPYC, Intel Xeon).", "r²SCAN optical spectrum in VASP, 4 runs (100 to 103 atoms): 1,529 to 2,959 s each on 16 vCPUs (AMD EPYC, Intel Xeon)."]}